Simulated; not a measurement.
{"formula": "BaMg5Bi4", "space_group": "P-3m1", "property": "point defect", "of": {"defect": "La on Ba's site"}, "method": {"name": "HSE06 supercell at one k-point, with the atoms held where r²SCAN+rVV10 left them after a search in PBEsol, and corrected for its size", "program": "VASP 6.6.1, with our DFT code for the band gap and the permittivities, and pydefect 0.10.1 for the correction"}, "notes": ["Charges from +1 to −1 were calculated, in a supercell of 60 atoms whose images lie 9.5 Å apart. There, at one mean-value k-point, away from Γ, VASP relaxed ten defect structures with PBEsol, and then, with r²SCAN+rVV10, the best at each charge that the defect held. A relaxation stops, often at its first step in the second functional, once it is predicted to gain under 4 meV more in the first or 8 meV in the second, and that gain is counted. One that runs out of steps may have up to 50 meV left. The size correction (after Kumagai and Oba) uses a static permittivity of 23 to 24 by axis.", "Only the nearest neighbours are listed, so longer bonds may be left out.", "A shallow level's depth isn't the hybrid's own, since the model takes its mass and permittivity from the study in r²SCAN.", "The remaining notes are on the crystal's structure and ground state.", "Without spin–orbit coupling, the gap in r²SCAN+rVV10 of a compound of Pb, Bi or Po can be far wider than the real one, as it is in PbTe and Bi₂Te₃.", "With spin–orbit coupling a gap in r²SCAN+rVV10 is usually too narrow, so it needn't be nearer the real one than the gap without."], "caution": "Some of these results are doubtful; see the notes after them.", "structure": {"cell": {"a": 4.756, "c": 15.643}, "sites": [["Ba", "1a", 0, 0, 0], ["Mg", "1b", 0, 0, 0.5], ["Mg", "2d", "1/3", "2/3", 0.2048], ["Mg", "2d", "1/3", "2/3", 0.67], ["Bi", "2d", "1/3", "2/3", 0.3962], ["Bi", "2d", "1/3", "2/3", 0.8581]], "relaxed_in": "r²SCAN+rVV10", "starting_structure": "a calculated one, made by putting other elements into a structure from the Materials Project or the Crystallography Open Database and relaxing it with the learned potential PET-OMat"}, "values": {"host_band_gap_eV": 0.59, "stable_charges": [1, 0], "transition_levels": [{"charges": "+1/0", "above_valence_band_eV": 0.59, "below_conduction_band_eV": 0.0, "kind": "shallow donor"}]}, "ground_state": {"method": "r²SCAN+rVV10", "program": "our DFT code", "energy_above_hull_meV_per_atom": 7, "magnetic_order": "none"}, "notes_on_the_results": {"notes": ["VASP then ran HSE06 on two of the defect's structures and on the perfect cell, with the atoms held. Those are the states that were stable in r²SCAN or might become so, with any other spin that lay lowest in PBEsol but that neither of the two could hold, and the hybrid hasn't tested any other charge. The valence-band top is the perfect cell's highest level, moved by r²SCAN's step from its k-point to the true top, and the gap of 0.6 eV is HSE06's by our DFT code. Spin–orbit coupling is left out, and may narrow that gap by up to about 1 eV.", "As the Fermi level rises through the gap, the defect's charge goes from +1 to 0. (+1/0) is shallow: no deeper state of its electron was found, and a hydrogen-like model with a calculated band mass of 0.3 free-electron masses binds it by under 0.01 eV. No negative state was found to be stable in the gap.", "Counting from the valence-band top, the study from r²SCAN+rVV10's energies, in the same gap, has (+1/0) shallow, under 0.01 eV from the conduction-band bottom by a hydrogen-like model.", "At a charge of +1, it has 6 Bi at 3.40 to 3.42 Å and 6 Mg at 4.23 Å, where Ba had 6 Bi at 3.53 Å and 6 Mg at 4.22 Å.", "In HSE06 some of the charge is in a band at a charge of 0, so that state is left out.", "Where La has a partly filled d or f shell, its levels are less sure, since its structures and spins come from semilocal functionals, and a hybrid too can misplace such a shell. At a charge of −1 the extra electrons spread widely from each of the search's usual starting structures that settled in PBEsol, whose conduction band lies too low. So four distorted starting structures were relaxed again at a k-point where that band lies 0.55 eV higher. None gave a settled structure with those electrons localised in the gap. A DX centre isn't ruled out.", "These further numbers aren't settled. A state at a charge of 0 isn't counted, since some of the charge is in a band. If it is counted, then by HSE06's own states, at +1 and 0, (+1/0) lies 0.34 eV inside the conduction band. The energy of so spread an electron depends on the cell. At its one k-point, the perfect crystal's lowest empty level lies 0.58 eV above the conduction-band bottom, and the electron gains up to 0.07 eV by exchange with itself."], "on_the_method": {"known_error": "Twenty donors' levels were 0.13 eV from measured ones on average, but the eight deeper than 0.1 eV were 0.3 off and the worst 1.2."}}, "run_times": {"this_property": ["Our DFT code, r²SCAN single point, 2 runs (10 atoms): 6 s (36 k-points) and 8 s (144 k-points) on 4 vCPUs (AMD EPYC).", "Our DFT code, r²SCAN single point with band energies (10 atoms, 98 k-points, bands at 76 k-points): 11 s on 16 vCPUs (AMD EPYC).", "Our DFT code, r²SCAN single point with band energies, 3 runs (10 atoms, 98 k-points): from 8 s (bands at 5 k-points) to 12 s (bands at 26 k-points) on 4 vCPUs (AMD EPYC), summing to 31 s.", "Our DFT code, HSE06 single point with band energies (10 atoms, 72 k-points, bands at 1 k-point): 69 s on 16 vCPUs (AMD EPYC).", "Our DFT code, r²SCAN single point with band energies (10 atoms, 72 k-points, bands at 4 k-points): 5 s on 4 vCPUs (AMD EPYC).", "Our DFT code, r²SCAN DFPT Γ-point phonons, permittivity and Born charges with their ground state (10 atoms, 144 k-points, 1,125-point k-mesh for the density and further k-points of its own for the field's response): 2.6 min on 16 vCPUs (AMD EPYC).", "pydefect, finite-size charge corrections, 10 runs: 2 s each on 4 vCPUs, summing to 20 s.", "Its runs, timed or not, include those on the perfect crystal, and the semilocal search for the defect's structures."]}}